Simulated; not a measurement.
{"formula": "AgMn4O8", "space_group": "I4/m", "property": "magnetic ground state among collinear orders", "method": {"name": "r²SCAN+U (U = 1.7 eV on Mn)", "program": "dft", "known_error": "On oxides and halides with a U in our tests, it told rightly whether a magnet has a net moment or is an antiferromagnet in 158 of 184, missed measured ordered moments by 0.3 μB on average, and gave an order to 10 of 11 that really have none. Its competing phases and elements may have used any of our builds. Put on one zero, their energies agreed within 0.13 meV per atom in nine of ten, but about one magnetic run in fifty ended in another state."}, "notes": ["The moments are spins alone, and a site's is that within a sphere whose radius is about 0.4 of its atom's shortest bond.", "A label such as O1 counts that element's sites, in the structure's order.", "The polarisation is averaged over about 0.1 eV."], "caution": "Some of these results are doubtful; see the notes after them.", "structure": {"cell": {"a": 9.719, "c": 2.928}, "sites": [["Ag", "2a", 0, 0, 0], ["Mn", "8h", 0.1681, 0.3514, 0], ["O", "8h", 0.1519, 0.802, 0], ["O", "8h", 0.1635, 0.5449, 0]], "relaxed_in": "r²SCAN+U (U = 1.7 eV on Mn)", "starting_structure": "a calculated one from the Open Quantum Materials Database"}, "values": {"magnetic_order": "ferromagnetic", "kind_of_order_is_decided_in_this_method": true, "net_moment_μB_per_formula_unit": 13.0, "magnetisation_T": 1.1, "site_moments_μB": {"Mn": 2.92, "O1": -0.09, "O2": -0.04}, "spin_polarisation_at_fermi_level_percent": 100, "whole_band_gap_of_the_insulating_spin_eV": 2.38, "list_of_orders": [{"order": "parallel spins", "energy_meV_per_magnetic_atom": 0}, {"order": "spins opposed in none of the Mn–Mn pairs at 2.93 Å and half at 3.41 Å", "energy_meV_per_magnetic_atom": 25}, {"order": "spins opposed in 3/8 of the Mn–Mn pairs at 2.93 Å and 1/4 at 3.41 Å", "energy_meV_per_magnetic_atom": 37}, {"order": "spins opposed in half of the Mn–Mn pairs at 2.93 Å and none at 3.41 Å", "energy_meV_per_magnetic_atom": 39}]}, "ground_state": {"method": "r²SCAN+U", "program": "dft", "energy_above_hull_meV_per_atom": 0}, "notes_on_the_results": {"notes": ["By their coarse meshes of k-points, the list's energies can be several meV off.", "In r²SCAN the crystal comes out antiferromagnetic instead.", "This is the lowest state found from 14 collinear starts. The list's distances and energies, per Mn, are from rougher runs with fewer k-points, on the structure relaxed from parallel spins. With the two compared states relaxed and with the full k-points, the best other state of short period lies 16.0 meV per Mn higher. An order that turns over less often, as with two layers up and two down, or unevenly, as with one spin in four, lies closer to parallel spins, at +7.9 meV per Mn with the full k-points, but isn't counted as the best other state. The list leaves out further states, from +43 up.", "The electrons with a U may settle in several states, and this is the lowest that a search found in this cell.", "It is a half-metal, with its gap in the minority spin.", "The crystal comes out as a metal with its U, which suits insulators: a U favours moments, and an order of charges or orbitals that would open a gap can be missed."]}}